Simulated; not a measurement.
{"series": "The residual resistivity of amorphous Ru–W–N with Ru:W about 3:2", "what_changes": "the share of N", "about": "These values are gathered from the members' own records, and the series may have further members that aren't given here. A pair of members is compared in the methods that have both. The methods disagree on it if two put it in opposite orders, each by more than any stated margin, and it's otherwise too close to tell if one is within that margin. Signs are counted likewise. A percentage is null where the mean size is within the margin. Agreement between methods doesn't show that they're right.", "quantities": [{"quantity": "the residual resistivity, in µΩ·cm", "methods_and_checks": ["The Kubo–Greenwood formula on plane-wave DFT in VASP, with our own extrapolation from an added scattering rate η to none, in three glasses of about 140 atoms that a learned potential quenched, with their atoms at rest after relaxations by a learned potential and then PBEsol. The cells' scatter leaves a value unsure by several per cent or more, in all the methods alike, so close members' order is unsure. We haven't tested the size of the glass's cell, or the speed of its quench. This method missed its lab check on glasses. r²SCAN (or PBEsol, for one with moments) was off by a factor of 1.5 on average, where our limit for passing is 1.35, against the measured resistivities of 14 amorphous alloys of transition metals with Si, Al or N. It was too low for 12 of them, and sevenfold too low for the richest in Si. It also put two of Ti with Si in the wrong order, among three pairs that differ only in composition. All were of two elements, only one had N, and none had Cu, Ru, Rh, Ir, B, C, O or two transition metals."], "members": [{"member": "10.0 at.% N", "note": "A relaxation stopped early, with forces of up to 0.11 eV/Å and pressures of up to 0.2 GPa.", "r²SCAN": 131.0, "PBEsol": 126.0, "LDA": 125.0}, {"member": "25.0 at.% N", "r²SCAN": 165.0, "PBEsol": 156.0, "LDA": 155.0}, {"member": "40.0 at.% N", "r²SCAN": 232.0, "PBEsol": 216.0, "LDA": 215.0}], "agreement": {"margin": 10.0, "all methods": {"on_each_member's_sign": {"agree": 3, "disagree": 0}, "on_each_pair's_order": {"agree": 3, "disagree": 0}}, "PBEsol against r²SCAN": {"on_each_member's_sign": {"agree": 3, "disagree": 0}, "on_each_pair's_order": {"agree": 3, "disagree": 0}, "mean_difference": -10.0, "mean_absolute_difference_as_percent_of_the_mean_size": 5.7, "mean_absolute_difference_in_changes_between_members_as_percent_of_their_mean_size": 10.9}, "LDA against r²SCAN": {"on_each_member's_sign": {"agree": 3, "disagree": 0}, "on_each_pair's_order": {"agree": 3, "disagree": 0}, "mean_difference": -11.0, "mean_absolute_difference_as_percent_of_the_mean_size": 6.2, "mean_absolute_difference_in_changes_between_members_as_percent_of_their_mean_size": 10.9}}}]}